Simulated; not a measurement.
{"formula": "CoCr2TiO6", "space_group": "R3", "property": "electric field gradients and quadrupole couplings", "method": {"name": "r²SCAN+U (U = 2.3 eV on Co, 1 eV on Cr and 1.4 eV on Ti)", "program": "dft", "known_error": "In our tests on 74 crystals, none a known magnet or with a U, 83 quadrupole couplings lay typically 10% from the measured ones, but small ones can be far off, and in four salts with nearly degenerate d orbitals Fe's Mössbauer splittings were mostly 1.6 to 3 times too large."}, "notes": ["The gradients are for atoms at rest. Vzz is the tensor's principal value of largest size. A coupling is the size of eQVzz/h, for the isotope's tabulated quadrupole moment Q (Stone, IAEA, INDC(NDS)-0833, 2021). A site's number counts its element's sites in the structure's order.", "The gradients are those of the magnetic state, whose order, uneven filling of the orbitals or slight distortion can give a site a gradient or an asymmetry that the structure's symmetry forbids. Where it makes a site's atoms differ, the largest is given. An NQR line leaves out the hyperfine field of that order, which would split it.", "The remaining notes are on the crystal's structure and ground state.", "In our tests on oxides, the gap in r²SCAN with a U missed measured ones by 0.5 eV on average, and was about as often too wide as too narrow.", "r²SCAN+U can choose the wrong magnetic order, or give one to a crystal that really has none."], "caution": "Some of these results are doubtful; see the notes after them.", "values": {"sites": {"Co": {"Vzz_1e21_V_per_m2": 9.65, "asymmetry": 0.0, "Vzz_axis": "along c", "isotope": "59Co", "quadrupole_coupling_size_MHz": 98.0, "highest_NQR_line_MHz": 21.0}, "Cr1": {"Vzz_1e21_V_per_m2": 0.5, "asymmetry": 0.0, "isotope": "53Cr", "quadrupole_coupling_size_MHz": 1.83, "highest_NQR_line_MHz": 0.913}, "Cr2": {"Vzz_1e21_V_per_m2": -0.42, "asymmetry": 0.0, "isotope": "53Cr", "quadrupole_coupling_size_MHz": 1.51, "highest_NQR_line_MHz": 0.757}, "Ti": {"Vzz_1e21_V_per_m2": 3.11, "asymmetry": 0.0, "isotope": "49Ti", "quadrupole_coupling_size_MHz": 18.6, "highest_NQR_line_MHz": 3.99}, "O1": {"Vzz_1e21_V_per_m2": 3.47, "asymmetry": 0.81, "isotope": "17O", "quadrupole_coupling_size_MHz": 2.14, "highest_NQR_line_MHz": 0.585}, "O2": {"Vzz_1e21_V_per_m2": -4.1, "asymmetry": 0.8, "isotope": "17O", "quadrupole_coupling_size_MHz": 2.54, "highest_NQR_line_MHz": 0.693}}}, "structure": {"cell": {"a": 5.038, "c": 13.668}, "sites": [["Co", "3a", 0, 0, 0], ["Cr", "3a", 0, 0, 0.2089], ["Cr", "3a", 0, 0, 0.7076], ["Ti", "3a", 0, 0, 0.5054], ["O", "9b", -0.0003, 0.3148, 0.1155], ["O", "9b", 0.0472, 0.6844, 0.2772]], "relaxed_in": "r²SCAN+U (U = 2.3 eV on Co, 1 eV on Cr and 1.4 eV on Ti)", "starting_structure": "a calculated one from the Alexandria database"}, "ground_state": {"method": "r²SCAN+U", "program": "dft", "energy_above_hull_meV_per_atom": 56, "magnetic_order": "ferrimagnetic"}, "notes_on_the_results": {"notes": ["By Löwdin's projections, Co's d orbitals hold 7.24 electrons, and dxy + dx²−y² − (dxz + dyz)/2 − dz² is +0.24, with z along the axis of Vzz. These counts move charge from anions to cations, so they compare only between sites with like neighbours, and to about 0.03 electron. A positive imbalance makes Vzz more positive, but uneven p orbitals, which aren't counted, often outweigh it.", "Where the asymmetry is near 1, Vzz's sign and axis say little.", "The remaining notes are on the crystal's structure and ground state.", "The electrons with a U may settle in several states, and this is the lowest that a search found in this cell."]}, "run_times": {"this_property": ["r²SCAN+U single point with electric field gradients (10 atoms, 432 k-points, spin-polarised): 23 s on 16 vCPUs (AMD EPYC).", "r²SCAN+U single point (10 atoms, 432 k-points, spin-polarised): 25 s on 16 vCPUs (AMD EPYC).", "Together these used 13 vCPU-minutes."]}}